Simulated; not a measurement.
{"material": "Ru₂B₃ on Si(001)", "family": "metallic compounds on silicon and germanium", "design": {"semiconductor": "Si", "face": "(001)", "contact": "Ru2B3"}, "name": "Ru₂B₃ on Si(001)", "semiconductor": "Si", "semiconductor_face": "(001)", "contact": "Ru2B3", "contact_structure": "relaxed from COD 1510952", "contact_space_group": "P6_3/mmc", "spin": "none, so any magnetic order is left out", "terminating_element": null, "segregated_element": null, "method": "Periodic cells of alternating semiconductor and contact, each with two interfaces and its own orientation of the contact, which takes the strain. The learned potential PET-MAD chose each cell's endings and arrangement. Our DFT code then relaxed all but the semiconductor's middle in r²SCAN (PAW, 480 eV). A barrier joins r²SCAN's Fermi level to the bulk's HSE06 band edges through the electrostatic potential in that middle, with spin–orbit coupling in the valence edge. It and the interface energy are means of the cell's two interfaces. The interface energy is against the bulk semiconductor and the strained contact, whose strain energy is the learned potential's, at the chemical potentials given, which are in the middle of any range that is left free, and against the pure element for any added atoms. That with no reservoir has each cell at the potentials that favour it least, of those that the two crystals allow. A relaxation has settled once its forces are under 0.12 eV/Å and the next step promises under 0.03 eV, or once they are under 0.35 eV/Å and two steps have gained under 0.03 eV.", "check_against_measurements": {"summary": "This method failed its comparison with measurements on such contacts. Against published barriers of 12 compound contacts on Si and Ge, half of them sputtered nitrides and most with one reading, it was 0.30 eV off (root mean square). The difference between two contacts was 0.36 eV off, which is worse than the 0.26 eV of predicting none, and had the right sign in only 7 of 18 pairs that differ by 0.2 eV or more. Three of the nitrides, including the worst miss, had an amorphous layer at the interface, which the calculation lacks, but it fails without them too. SiGe and interface energies are unchecked. So these values are this method's, and aren't known to be a real contact's.", "properties": {}}, "notes": ["every interface is clean and at 0 K; the search lets the outer 3 to 4 Å of each crystal mix, which for a reactive metal can take up most or all of the contact, as that may be only 11 Å thick", "the search is short and can miss the lowest arrangement, and the barriers have no image lowering or band bending", "the k-mesh is shifted to leave out the zone's centre, so states at a band's very edge aren't sampled; a negative barrier means that the Fermi level lies in the band, and its size is rough", "VASP supplied the band edges' small steps from the k-mesh to the true extrema, and the spin–orbit shift"], "electron_barrier_eV": 0.53, "hole_barrier_eV": 0.59, "hse06_band_gap_eV": 1.12, "interface_energy_J_per_m2": 1.1, "interface_energy_with_no_reservoir_J_per_m2": 1.7, "values_are": "means over the cells", "cells_without_a_result": 0, "barrier_standard_error_eV": 0.1, "barrier_standard_error_is": "from the 0.14 eV by which such a contact's cells usually scatter", "chemical_potentials_against_the_elements_eV": {"Si": 0.0, "Ru": -0.45, "B": -0.3}, "cells": [{"contact_face": "(0001)", "contact_strains_percent": [4.0, -2.9], "area_angstrom2": 88.8, "formula": "B132Ru98Si113", "electron_barrier_eV": 0.55, "hole_barrier_eV": 0.57, "interface_energy_J_per_m2": 1.04, "rough_electron_barriers_at_the_semiconductors_upper_and_lower_faces_from_the_field_in_its_middle_eV": [0.43, 0.67], "depth_of_the_deepest_atom_whose_bonding_differs_from_the_bulks_angstrom": 4.1, "k_mesh": [4, 4, 1], "largest_force_eV_per_angstrom": 0.107, "relaxation_settled": true, "thickest_mixed_layer_angstrom": 1.0, "contact_atoms": 230, "contact_atoms_over_3.6_angstrom_from_the_semiconductors": 189, "structure_from_the_learned_potential": {"lattice_angstrom": [[3.846, 7.693, 0.0], [-7.693, 7.693, 0.0], [0.069, 1.582, 50.193]], "species": ["B", "B", "B", "B", "B", "B", "B", "B", "B", "B", "B", "B", "B", "B", "B", "B", "B", "B", "B", "B", "B", "B", "B", "B", "Ru", "Ru", "Ru", "Ru", "Ru", "Ru", "Ru", "Ru", "Ru", "Ru", "Ru", "Ru", "Si", "Si", "Si", "Si", "Si", "Si", "Si", "Si", "Si", "Si", "Si", "Si", "Si", "Si", "Si", "Si", "Si", "Si", "Si", "Si", "Si", "Si", "Si", "Si", "Si", "Si", "Si", "Si", "Si", "Si", "Si", "Si", "Si", "Si", "Si", "Si", "Si", "Si", "Si", "Si", "Si", "Si", "Si", "Si", "Si", "Si", "Si", "Si", "Si", "Si", "Si", "Si", "Si", "Si", "Si", "Si", "Si", "Si", "Si", "Si", "Si", "Si", "Si", "Si", "Si", "Si", "Si", "Si", "Si", "Si", "Si", "Si", "Si", "Si", "Si", "Si", "Si", "Si", "Si", "Si", "Si", "Si", "Si", "Si", "Si", "Si", "Si", "Si", "Si", "Si", "Si", "Si", "Si", "Si", "Si", "Si", "Si", "Si", "Si", "Si", "Si", "Si", "Si", "Si", "Ru", "Ru", "Si", "Si", "Si", "Si", "Si", "Si", "Si", "Si", "Si", "Ru", "Ru", "Ru", "Ru", "Ru", "Ru", "Ru", "Ru", "Ru", "Ru", "Ru", "Ru", "B", "B", "B", "B", "B", "B", "B", "B", "B", "B", "B", "B", "B", "B", "B", "B", "B", "B", "B", "B", "B", "B", "B", "B", "Ru", "Ru", "Ru", "Ru", "Ru", "Ru", "Ru", "Ru", "Ru", "Ru", "Ru", "Ru", "B", "B", "B", "B", "B", "B", "B", "B", "B", "B", "B", "B", "Ru", "Ru", "Ru", "Ru", "Ru", "Ru", "Ru", "Ru", "Ru", "Ru", "Ru", "Ru", "B", "B", "B", "B", "B", "B", "B", "B", "B", "B", "B", "B", "B", "B", "B", "B", "B", "B", "B", "B", "B", "B", "B", "B", "Ru", "Ru", "Ru", "Ru", "Ru", "Ru", "Ru", "Ru", "Ru", "Ru", "Ru", "Ru", "B", "B", "B", "B", "B", "B", "B", "B", "B", "B", "B", "B", "Ru", "Ru", "Ru", "Ru", "Ru", "Ru", "Ru", "Ru", "Ru", "Ru", "Ru", "Ru", "B", "B", "B", "B", "B", "B", "B", "B", "B", "B", "B", "B", "B", "B", "B", "B", "B", "B", "B", "B", "B", "B", "B", "B", "Ru", "Ru", "Ru", "Ru", "Ru", "Ru", "Ru", "Ru", "Ru", "Ru", "Ru", "Ru", "B", "B", "B", "B", "B", "B", "B", "B", "B", "B", "B", "B", "Ru", "Ru", "Ru", "Ru", "Ru", "Ru", "Ru", "Ru", "Ru", "Ru", "Ru", "Ru"], "cartesian_positions_angstrom": [[-5.202, 11.962, -17.234], [-2.312, 11.956, -17.231], [-3.925, 14.551, -17.208], [-3.598, 9.388, -17.181], [-4.878, 6.824, -17.18], [-0.714, 9.393, -17.168], [-3.272, 4.286, -17.161], [0.868, 6.84, -17.161], [-2.004, 6.81, -17.158], [-1.678, 1.712, -17.147], [-6.486, 9.406, -17.158], [-0.395, 4.286, -17.15], [2.337, 5.966, -16.416], [-2.466, 13.642, -16.413], [-0.83, 11.091, -16.401], [-3.737, 11.086, -16.415], [-2.139, 8.509, -16.374], [1.052, 3.394, -16.378], [-1.813, 3.41, -16.354], [-5.024, 8.528, -16.369], [-0.206, 0.876, -16.34], [0.73, 8.545, -16.33], [-3.435, 5.971, -16.331], [-0.551, 5.977, -16.324], [-5.208, 11.947, -15.119], [-2.292, 11.889, -15.104], [-3.572, 9.385, -15.088], [-3.935, 14.52, -15.086], [-3.255, 4.237, -15.062], [-2.013, 6.868, -15.055], [-0.785, 9.426, -15.05], [-0.397, 4.261, -15.042], [0.943, 6.824, -15.045], [-4.967, 6.844, -15.05], [-6.403, 9.39, -15.004], [-1.707, 1.704, -14.992], [-2.57, 13.433, -13.275], [2.492, 5.766, -13.242], [-1.874, 3.305, -13.088], [-1.921, 8.213, -12.961], [-5.748, 11.001, -12.931], [1.868, 8.106, -12.901], [-1.925, 10.878, -12.913], [-5.755, 8.08, -12.901], [0.041, 11.46, -11.71], [-0.004, 3.778, -11.679], [-3.815, 7.846, -11.565], [-0.045, 7.823, -11.566], [-0.018, 0.058, -11.545], [-3.833, 11.362, -11.523], [-3.828, 5.77, -10.38], [-0.006, 5.776, -10.349], [-3.855, 13.421, -10.277], [-0.001, 1.957, -10.149], [0.02, 9.674, -10.148], [-3.836, 9.591, -10.02], [-1.923, 5.768, -8.945], [-5.742, 5.762, -8.935], [1.9, 5.76, -8.913], [-1.916, 1.944, -8.803], [-5.794, 9.622, -8.768], [-1.882, 9.636, -8.768], [1.92, 7.674, -7.505], [-1.908, 7.662, -7.498], [-1.923, 3.886, -7.493], [-5.772, 7.656, -7.493], [1.913, 3.879, -7.472], [-1.91, 11.582, -7.477], [3.842, 7.677, -6.13], [-0.008, 3.86, -6.118], [0.006, 7.68, -6.126], [0.009, 11.553, -6.118], [-3.84, 7.683, -6.132], [-3.843, 11.554, -6.123], [0.0, 1.923, -4.76], [0.0, 5.77, -4.76], [0.0, 9.616, -4.76], [-3.846, 5.77, -4.76], [-3.846, 9.616, -4.76], [-3.846, 13.462, -4.76], [-1.923, 13.462, -3.4], [-5.77, 9.616, -3.4], [1.923, 5.77, -3.4], [1.923, 9.616, -3.4], [-1.923, 5.77, -3.4], [-1.923, 9.616, -3.4], [-5.77, 7.693, -2.04], [-5.77, 11.539, -2.04], [1.923, 7.693, -2.04], [-1.923, 3.846, -2.04], [-1.923, 7.693, -2.04], [-1.923, 11.539, -2.04], [0.0, 11.539, -0.68], [-3.846, 7.693, -0.68], [-3.846, 11.539, -0.68], [3.846, 7.693, -0.68], [0.0, 3.846, -0.68], [0.0, 7.693, -0.68], [-3.846, 5.77, 0.68], [-3.846, 9.616, 0.68], [-3.846, 13.462, 0.68], [0.0, 1.923, 0.68], [0.0, 5.77, 0.68], [0.0, 9.616, 0.68], [1.923, 9.616, 2.04], [-1.923, 5.77, 2.04], [-1.923, 9.616, 2.04], [-1.923, 13.462, 2.04], [-5.77, 9.616, 2.04], [1.923, 5.77, 2.04], [-1.923, 3.846, 3.4], [-1.923, 7.693, 3.4], [-1.923, 11.539, 3.4], [-5.77, 7.693, 3.4], [-5.77, 11.539, 3.4], [1.923, 7.693, 3.4], [3.846, 7.693, 4.76], [0.0, 3.846, 4.76], [0.0, 7.693, 4.76], [0.0, 11.539, 4.76], [-3.846, 7.693, 4.76], [-3.846, 11.539, 4.76], [0.051, 1.911, 6.162], [-0.052, 5.772, 6.117], [0.019, 9.614, 6.118], [-3.818, 5.767, 6.126], [-3.876, 9.623, 6.195], [-3.881, 13.466, 6.057], [-5.805, 5.798, 7.351], [1.9, 5.745, 7.386], [1.949, 9.481, 7.468], [-1.898, 9.64, 7.486], [-1.934, 5.869, 7.555], [-5.772, 9.602, 7.667], [1.799, 7.54, 8.852], [-5.693, 11.677, 8.886], [-5.936, 7.538, 8.886], [-2.205, 7.749, 8.99], [-2.084, 11.919, 9.036], [-1.699, 3.325, 9.209], [-1.315, 9.761, 9.783], [-1.874, 5.542, 9.944], [-4.03, 14.945, 10.277], [-4.133, 7.148, 10.352], [0.274, 4.536, 10.382], [-0.097, 7.48, 10.378], [-4.032, 4.538, 10.409], [-3.974, 12.277, 10.421], [-3.395, 9.507, 10.698], [-0.194, 2.151, 10.703], [0.82, 9.87, 10.751], [-0.342, 5.87, 12.476], [1.162, 3.294, 12.479], [2.616, 5.812, 12.484], [-0.649, 10.967, 12.489], [-4.706, 8.382, 12.494], [-3.24, 5.871, 12.5], [-1.654, 3.321, 12.512], [0.015, 0.636, 12.515], [-3.594, 11.002, 12.527], [-2.232, 13.543, 12.526], [-1.885, 8.454, 12.533], [0.972, 8.365, 12.559], [1.127, 4.996, 13.804], [-4.995, 10.117, 13.813], [-4.625, 4.978, 13.828], [-3.317, 7.56, 13.83], [-6.198, 7.548, 13.833], [-1.762, 5.018, 13.832], [-0.181, 2.395, 13.83], [2.439, 7.518, 13.849], [0.804, 10.101, 13.854], [-2.084, 10.127, 13.855], [-3.665, 12.696, 13.85], [-0.458, 7.542, 13.865], [-0.324, 5.852, 14.623], [1.257, 3.284, 14.623], [2.553, 5.84, 14.627], [-3.217, 5.862, 14.631], [-2.236, 13.548, 14.632], [-0.654, 10.984, 14.639], [-4.804, 8.425, 14.634], [-1.917, 8.42, 14.645], [-1.621, 3.296, 14.639], [0.012, 0.707, 14.649], [-3.548, 10.981, 14.657], [0.973, 8.404, 14.678], [1.149, 4.983, 16.02], [-4.949, 10.118, 16.032], [-3.33, 7.557, 16.03], [-1.735, 4.992, 16.029], [-0.138, 2.422, 16.027], [-6.207, 7.548, 16.033], [-4.619, 4.992, 16.029], [0.828, 10.119, 16.038], [2.445, 7.538, 16.043], [-3.657, 12.686, 16.032], [-2.058, 10.119, 16.04], [-0.446, 7.547, 16.045], [1.261, 3.284, 17.433], [-4.819, 8.415, 17.438], [-3.22, 5.851, 17.436], [-1.619, 3.287, 17.438], [-0.01, 0.717, 17.44], [-2.258, 13.543, 17.439], [-0.659, 10.98, 17.442], [0.952, 8.411, 17.445], [2.547, 5.843, 17.438], [-3.548, 10.978, 17.438], [-1.938, 8.415, 17.442], [-0.335, 5.845, 17.437], [1.151, 4.986, 18.848], [-4.94, 10.117, 18.851], [-3.334, 7.553, 18.852], [-1.732, 4.988, 18.851], [-0.131, 2.423, 18.849], [-6.218, 7.552, 18.852], [-4.617, 4.989, 18.85], [0.831, 10.117, 18.853], [2.436, 7.55, 18.855], [-3.656, 12.68, 18.852], [-2.055, 10.118, 18.854], [-0.45, 7.551, 18.856], [1.275, 3.288, 20.243], [-4.813, 8.418, 20.244], [-3.21, 5.854, 20.244], [-1.609, 3.289, 20.244], [-0.005, 0.725, 20.244], [-2.249, 13.546, 20.244], [-0.647, 10.982, 20.245], [0.957, 8.418, 20.246], [2.558, 5.853, 20.244], [-3.532, 10.982, 20.244], [-1.927, 8.418, 20.245], [-0.326, 5.854, 20.244], [1.136, 4.984, 21.025], [-4.954, 10.113, 21.026], [-3.35, 7.549, 21.026], [-1.748, 4.984, 21.026], [-0.146, 2.42, 21.026], [-6.235, 7.549, 21.026], [-4.632, 4.984, 21.026], [0.816, 10.113, 21.027], [2.419, 7.548, 21.028], [-3.671, 12.677, 21.026], [-2.069, 10.113, 21.027], [-0.465, 7.549, 21.028], [1.261, 3.284, 22.419], [-4.829, 8.412, 22.419], [-3.226, 5.848, 22.42], [-1.624, 3.284, 22.42], [-0.02, 0.719, 22.42], [-2.264, 13.541, 22.419], [-0.662, 10.977, 22.42], [0.941, 8.412, 22.421], [2.543, 5.847, 22.419], [-3.547, 10.976, 22.419], [-1.944, 8.412, 22.421], [-0.341, 5.848, 22.42], [1.147, 4.989, 23.826], [-4.944, 10.117, 23.826], [-3.34, 7.553, 23.827], [-1.738, 4.989, 23.827], [-0.136, 2.425, 23.827], [-6.225, 7.553, 23.826], [-4.622, 4.989, 23.826], [0.827, 10.118, 23.828], [2.429, 7.553, 23.826], [-3.661, 12.682, 23.826], [-2.058, 10.117, 23.827], [-0.456, 7.553, 23.828], [1.26, 3.284, 25.235], [-4.83, 8.412, 25.234], [-3.227, 5.847, 25.235], [-1.625, 3.284, 25.237], [-0.022, 0.72, 25.234], [-2.265, 13.54, 25.232], [-0.663, 10.976, 25.236], [0.939, 8.412, 25.236], [2.542, 5.848, 25.233], [-3.548, 10.975, 25.234], [-1.945, 8.411, 25.236], [-0.343, 5.848, 25.236], [1.136, 4.982, 26.627], [-4.955, 10.11, 26.627], [-3.352, 7.546, 26.628], [-1.749, 4.982, 26.631], [-0.147, 2.418, 26.629], [-6.237, 7.546, 26.625], [-4.634, 4.982, 26.626], [0.815, 10.111, 26.631], [2.417, 7.547, 26.626], [-3.673, 12.675, 26.624], [-2.07, 10.11, 26.628], [-0.468, 7.546, 26.63], [1.275, 3.287, 27.41], [-4.816, 8.414, 27.408], [-3.213, 5.85, 27.41], [-1.611, 3.287, 27.413], [-0.008, 0.723, 27.408], [-2.251, 13.543, 27.406], [-0.649, 10.979, 27.411], [0.954, 8.416, 27.412], [2.557, 5.852, 27.408], [-3.534, 10.978, 27.408], [-1.932, 8.414, 27.411], [-0.328, 5.851, 27.412], [1.15, 4.988, 28.802], [-4.94, 10.114, 28.803], [-3.337, 7.55, 28.805], [-1.734, 4.988, 28.81], [-0.132, 2.426, 28.806], [-6.222, 7.551, 28.797], [-4.618, 4.984, 28.8], [0.829, 10.116, 28.81], [2.43, 7.554, 28.799], [-3.658, 12.677, 28.794], [-2.055, 10.112, 28.804], [-0.454, 7.552, 28.808], [1.266, 3.286, 30.218], [-4.823, 8.412, 30.212], [-3.217, 5.848, 30.217], [-1.622, 3.288, 30.226], [-0.019, 0.73, 30.209], [-2.256, 13.537, 30.202], [-0.657, 10.972, 30.219], [0.938, 8.418, 30.22], [2.546, 5.85, 30.206], [-3.542, 10.967, 30.212], [-1.941, 8.409, 30.22], [-0.34, 5.853, 30.223], [1.144, 4.991, 31.619], [-4.941, 10.112, 31.628], [-3.336, 7.546, 31.627], [-1.731, 4.996, 31.642], [-0.133, 2.439, 31.629], [-6.222, 7.554, 31.607], [-4.606, 4.98, 31.615], [0.83, 10.12, 31.64], [2.425, 7.566, 31.61], [-3.654, 12.668, 31.598], [-2.053, 10.106, 31.63], [-0.455, 7.553, 31.636]]}, "structure_relaxed_in_r2scan": {"lattice_angstrom": [[3.846, 7.693, 0.0], [-7.693, 7.693, 0.0], [0.089, 1.596, 50.125]], "species": ["B", "B", "B", "B", "B", "B", "B", "B", "B", "B", "B", "B", "B", "B", "B", "B", "B", "B", "B", "B", "B", "B", "B", "B", "Ru", "Ru", "Ru", "Ru", "Ru", "Ru", "Ru", "Ru", "Ru", "Ru", "Ru", "Ru", "Si", "Si", "Si", "Si", "Si", "Si", "Si", "Si", "Si", "Si", "Si", "Si", "Si", "Si", "Si", "Si", "Si", "Si", "Si", "Si", "Si", "Si", "Si", "Si", "Si", "Si", "Si", "Si", "Si", "Si", "Si", "Si", "Si", "Si", "Si", "Si", "Si", "Si", "Si", "Si", "Si", "Si", "Si", "Si", "Si", "Si", "Si", "Si", "Si", "Si", "Si", "Si", "Si", "Si", "Si", "Si", "Si", "Si", "Si", "Si", "Si", "Si", "Si", "Si", "Si", "Si", "Si", "Si", "Si", "Si", "Si", "Si", "Si", "Si", "Si", "Si", "Si", "Si", "Si", "Si", "Si", "Si", "Si", "Si", "Si", "Si", "Si", "Si", "Si", "Si", "Si", "Si", "Si", "Si", "Si", "Si", "Si", "Si", "Si", "Si", "Si", "Si", "Si", "Si", "Ru", "Ru", "Si", "Si", "Si", "Si", "Si", "Si", "Si", "Si", "Si", "Ru", "Ru", "Ru", "Ru", "Ru", "Ru", "Ru", "Ru", "Ru", "Ru", "Ru", "Ru", "B", "B", "B", "B", "B", "B", "B", "B", "B", "B", "B", "B", "B", "B", "B", "B", "B", "B", "B", "B", "B", "B", "B", "B", "Ru", "Ru", "Ru", "Ru", "Ru", "Ru", "Ru", "Ru", "Ru", "Ru", "Ru", "Ru", "B", "B", "B", "B", "B", "B", "B", "B", "B", "B", "B", "B", "Ru", "Ru", "Ru", "Ru", "Ru", "Ru", "Ru", "Ru", "Ru", "Ru", "Ru", "Ru", "B", "B", "B", "B", "B", "B", "B", "B", "B", "B", "B", "B", "B", "B", "B", "B", "B", "B", "B", "B", "B", "B", "B", "B", "Ru", "Ru", "Ru", "Ru", "Ru", "Ru", "Ru", "Ru", "Ru", "Ru", "Ru", "Ru", "B", "B", "B", "B", "B", "B", "B", "B", "B", "B", "B", "B", "Ru", "Ru", "Ru", "Ru", "Ru", "Ru", "Ru", "Ru", "Ru", "Ru", "Ru", "Ru", "B", "B", "B", "B", "B", "B", "B", "B", "B", "B", "B", "B", "B", "B", "B", "B", "B", "B", "B", "B", "B", "B", "B", "B", "Ru", "Ru", "Ru", "Ru", "Ru", "Ru", "Ru", "Ru", "Ru", "Ru", "Ru", "Ru", "B", "B", "B", "B", "B", "B", "B", "B", "B", "B", "B", "B", "Ru", "Ru", "Ru", "Ru", "Ru", "Ru", "Ru", "Ru", "Ru", "Ru", "Ru", "Ru"], "cartesian_positions_angstrom": [[-5.215, 11.956, -17.218], [-2.316, 11.954, -17.225], [-3.938, 14.551, -17.182], [-3.616, 9.392, -17.148], [-4.893, 6.82, -17.15], [-0.73, 9.384, -17.13], [-3.287, 4.278, -17.132], [0.864, 6.834, -17.136], [-2.019, 6.802, -17.151], [-1.687, 1.703, -17.11], [-6.506, 9.404, -17.126], [-0.4, 4.275, -17.111], [2.33, 5.951, -16.403], [-2.489, 13.63, -16.392], [-0.836, 11.073, -16.394], [-3.756, 11.092, -16.41], [-2.177, 8.499, -16.35], [1.025, 3.381, -16.355], [-1.831, 3.4, -16.329], [-5.044, 8.525, -16.346], [-0.225, 0.858, -16.323], [0.704, 8.544, -16.299], [-3.45, 5.973, -16.327], [-0.57, 5.979, -16.317], [-5.211, 11.924, -15.09], [-2.288, 11.874, -15.09], [-3.608, 9.435, -15.05], [-3.958, 14.515, -15.063], [-3.279, 4.248, -15.014], [-2.013, 6.863, -15.034], [-0.829, 9.415, -14.999], [-0.419, 4.272, -14.986], [0.95, 6.794, -15.004], [-4.981, 6.824, -15.007], [-6.401, 9.364, -14.966], [-1.72, 1.693, -14.947], [-2.61, 13.428, -13.297], [2.461, 5.744, -13.228], [-1.882, 3.396, -13.114], [-1.879, 8.081, -12.946], [-5.703, 10.964, -12.941], [1.87, 8.078, -12.91], [-1.922, 10.866, -12.93], [-5.775, 8.061, -12.926], [0.04, 11.478, -11.717], [0.014, 3.78, -11.708], [-3.82, 7.863, -11.579], [-0.02, 7.812, -11.522], [-0.019, -0.006, -11.527], [-3.813, 11.377, -11.501], [-3.834, 5.786, -10.383], [0.014, 5.754, -10.335], [-3.84, 13.401, -10.221], [-0.002, 1.94, -10.178], [0.021, 9.684, -10.144], [-3.824, 9.589, -10.017], [-1.92, 5.77, -8.953], [-5.725, 5.763, -8.91], [1.906, 5.746, -8.89], [-1.908, 1.947, -8.814], [-5.793, 9.623, -8.784], [-1.877, 9.64, -8.761], [1.924, 7.676, -7.506], [-1.9, 7.662, -7.502], [-1.918, 3.886, -7.499], [-5.767, 7.665, -7.492], [1.914, 3.866, -7.465], [-1.904, 11.579, -7.464], [3.846, 7.677, -6.131], [-0.008, 3.859, -6.117], [0.01, 7.68, -6.126], [0.016, 11.552, -6.117], [-3.835, 7.686, -6.134], [-3.842, 11.553, -6.12], [0.0, 1.923, -4.76], [0.0, 5.77, -4.76], [0.0, 9.616, -4.76], [-3.846, 5.77, -4.76], [-3.846, 9.616, -4.76], [-3.846, 13.462, -4.76], [-1.923, 13.462, -3.4], [-5.77, 9.616, -3.4], [1.923, 5.77, -3.4], [1.923, 9.616, -3.4], [-1.923, 5.77, -3.4], [-1.923, 9.616, -3.4], [-5.77, 7.693, -2.04], [-5.77, 11.539, -2.04], [1.923, 7.693, -2.04], [-1.923, 3.846, -2.04], [-1.923, 7.693, -2.04], [-1.923, 11.539, -2.04], [0.0, 11.539, -0.68], [-3.846, 7.693, -0.68], [-3.846, 11.539, -0.68], [3.846, 7.693, -0.68], [0.0, 3.846, -0.68], [0.0, 7.693, -0.68], [-3.846, 5.77, 0.68], [-3.846, 9.616, 0.68], [-3.846, 13.462, 0.68], [0.0, 1.923, 0.68], [0.0, 5.77, 0.68], [0.0, 9.616, 0.68], [1.923, 9.616, 2.04], [-1.923, 5.77, 2.04], [-1.923, 9.616, 2.04], [-1.923, 13.462, 2.04], [-5.77, 9.616, 2.04], [1.923, 5.77, 2.04], [-1.923, 3.846, 3.4], [-1.923, 7.693, 3.4], [-1.923, 11.539, 3.4], [-5.77, 7.693, 3.4], [-5.77, 11.539, 3.4], [1.923, 7.693, 3.4], [3.846, 7.693, 4.76], [0.0, 3.846, 4.76], [0.0, 7.693, 4.76], [0.0, 11.539, 4.76], [-3.846, 7.693, 4.76], [-3.846, 11.539, 4.76], [0.052, 1.906, 6.153], [-0.063, 5.769, 6.138], [0.014, 9.614, 6.11], [-3.808, 5.758, 6.152], [-3.871, 9.614, 6.21], [-3.872, 13.462, 6.047], [-5.81, 5.769, 7.359], [1.913, 5.738, 7.368], [1.941, 9.465, 7.442], [-1.887, 9.635, 7.493], [-1.938, 5.82, 7.599], [-5.784, 9.586, 7.674], [1.771, 7.533, 8.84], [-5.712, 11.673, 8.869], [-5.966, 7.508, 8.9], [-2.255, 7.682, 9.028], [-2.076, 11.886, 9.052], [-1.675, 3.308, 9.176], [-1.345, 9.705, 9.797], [-1.854, 5.465, 10.045], [-4.074, 14.926, 10.311], [-4.18, 7.153, 10.409], [0.339, 4.535, 10.464], [-0.07, 7.519, 10.438], [-4.063, 4.558, 10.451], [-4.003, 12.225, 10.448], [-3.372, 9.504, 10.781], [-0.216, 2.182, 10.754], [0.802, 9.91, 10.777], [-0.342, 5.9, 12.443], [1.174, 3.289, 12.482], [2.628, 5.82, 12.454], [-0.651, 10.964, 12.495], [-4.719, 8.408, 12.491], [-3.266, 5.921, 12.481], [-1.648, 3.354, 12.482], [0.014, 0.628, 12.493], [-3.6, 11.031, 12.538], [-2.255, 13.594, 12.504], [-1.891, 8.513, 12.534], [0.985, 8.385, 12.55], [1.128, 5.021, 13.799], [-5.006, 10.149, 13.842], [-4.64, 5.008, 13.824], [-3.324, 7.593, 13.849], [-6.2, 7.585, 13.849], [-1.764, 5.044, 13.825], [-0.181, 2.422, 13.839], [2.426, 7.545, 13.856], [0.816, 10.13, 13.858], [-2.095, 10.165, 13.874], [-3.669, 12.72, 13.863], [-0.447, 7.568, 13.872], [-0.317, 5.88, 14.606], [1.262, 3.311, 14.629], [2.554, 5.865, 14.616], [-3.213, 5.889, 14.625], [-2.236, 13.577, 14.623], [-0.648, 11.008, 14.645], [-4.799, 8.458, 14.648], [-1.907, 8.444, 14.654], [-1.616, 3.334, 14.626], [0.01, 0.731, 14.647], [-3.547, 11.005, 14.677], [0.985, 8.432, 14.681], [1.14, 5.007, 16.011], [-4.964, 10.144, 16.039], [-3.335, 7.575, 16.029], [-1.742, 5.02, 16.022], [-0.149, 2.451, 16.022], [-6.214, 7.574, 16.029], [-4.626, 5.013, 16.02], [0.826, 10.148, 16.032], [2.438, 7.564, 16.039], [-3.665, 12.712, 16.029], [-2.063, 10.14, 16.043], [-0.448, 7.571, 16.042], [1.268, 3.309, 17.432], [-4.805, 8.438, 17.437], [-3.207, 5.868, 17.43], [-1.607, 3.318, 17.429], [0.004, 0.746, 17.43], [-2.246, 13.562, 17.434], [-0.645, 11.001, 17.436], [0.966, 8.437, 17.433], [2.556, 5.864, 17.434], [-3.536, 10.999, 17.435], [-1.921, 8.434, 17.438], [-0.326, 5.866, 17.429], [1.142, 5.005, 18.834], [-4.949, 10.133, 18.841], [-3.34, 7.568, 18.837], [-1.741, 5.005, 18.837], [-0.141, 2.44, 18.837], [-6.226, 7.57, 18.837], [-4.625, 5.002, 18.836], [0.825, 10.134, 18.84], [2.43, 7.568, 18.84], [-3.665, 12.694, 18.838], [-2.062, 10.134, 18.842], [-0.454, 7.566, 18.841], [1.275, 3.303, 20.225], [-4.812, 8.432, 20.224], [-3.211, 5.868, 20.224], [-1.608, 3.304, 20.226], [-0.003, 0.738, 20.224], [-2.249, 13.56, 20.222], [-0.646, 10.995, 20.226], [0.959, 8.431, 20.226], [2.559, 5.868, 20.223], [-3.532, 10.995, 20.227], [-1.926, 8.432, 20.224], [-0.327, 5.868, 20.226], [1.133, 4.995, 21.013], [-4.958, 10.124, 21.016], [-3.353, 7.559, 21.013], [-1.753, 4.995, 21.014], [-0.15, 2.431, 21.015], [-6.238, 7.559, 21.012], [-4.637, 4.995, 21.013], [0.813, 10.123, 21.016], [2.417, 7.559, 21.016], [-3.675, 12.688, 21.014], [-2.072, 10.123, 21.017], [-0.468, 7.56, 21.016], [1.265, 3.295, 22.404], [-4.824, 8.422, 22.403], [-3.222, 5.858, 22.403], [-1.62, 3.295, 22.405], [-0.015, 0.729, 22.403], [-2.26, 13.552, 22.402], [-0.657, 10.987, 22.404], [0.946, 8.423, 22.405], [2.548, 5.858, 22.402], [-3.543, 10.988, 22.405], [-1.939, 8.422, 22.404], [-0.337, 5.858, 22.404], [1.132, 4.994, 23.808], [-4.959, 10.122, 23.808], [-3.356, 7.557, 23.808], [-1.753, 4.993, 23.809], [-0.151, 2.43, 23.806], [-6.24, 7.557, 23.81], [-4.637, 4.992, 23.806], [0.812, 10.122, 23.809], [2.414, 7.558, 23.807], [-3.676, 12.687, 23.808], [-2.074, 10.121, 23.808], [-0.47, 7.558, 23.808], [1.266, 3.292, 25.211], [-4.824, 8.421, 25.21], [-3.221, 5.854, 25.21], [-1.619, 3.291, 25.213], [-0.017, 0.73, 25.21], [-2.258, 13.548, 25.209], [-0.657, 10.982, 25.211], [0.944, 8.421, 25.212], [2.548, 5.857, 25.209], [-3.542, 10.984, 25.211], [-1.94, 8.418, 25.211], [-0.337, 5.856, 25.212], [1.134, 4.992, 26.6], [-4.957, 10.119, 26.602], [-3.355, 7.552, 26.6], [-1.75, 4.99, 26.605], [-0.149, 2.427, 26.603], [-6.239, 7.555, 26.598], [-4.635, 4.988, 26.6], [0.813, 10.118, 26.606], [2.416, 7.556, 26.599], [-3.674, 12.683, 26.597], [-2.072, 10.117, 26.602], [-0.469, 7.554, 26.604], [1.278, 3.299, 27.39], [-4.813, 8.424, 27.388], [-3.208, 5.858, 27.389], [-1.607, 3.297, 27.392], [-0.004, 0.735, 27.389], [-2.246, 13.553, 27.387], [-0.646, 10.987, 27.391], [0.957, 8.426, 27.392], [2.561, 5.863, 27.387], [-3.53, 10.99, 27.391], [-1.929, 8.422, 27.39], [-0.324, 5.861, 27.392], [1.145, 4.997, 28.774], [-4.946, 10.124, 28.779], [-3.342, 7.555, 28.775], [-1.737, 4.994, 28.784], [-0.138, 2.439, 28.778], [-6.226, 7.56, 28.771], [-4.621, 4.991, 28.773], [0.824, 10.125, 28.785], [2.426, 7.564, 28.772], [-3.662, 12.689, 28.769], [-2.061, 10.118, 28.778], [-0.459, 7.56, 28.78], [1.28, 3.3, 30.183], [-4.803, 8.424, 30.176], [-3.2, 5.855, 30.18], [-1.608, 3.3, 30.195], [-0.004, 0.746, 30.172], [-2.235, 13.551, 30.169], [-0.645, 10.974, 30.181], [0.948, 8.428, 30.182], [2.559, 5.863, 30.172], [-3.528, 10.975, 30.177], [-1.928, 8.413, 30.18], [-0.324, 5.862, 30.185], [1.137, 5.0, 31.577], [-4.951, 10.124, 31.595], [-3.343, 7.552, 31.58], [-1.732, 5.001, 31.609], [-0.138, 2.451, 31.588], [-6.23, 7.572, 31.567], [-4.607, 4.979, 31.57], [0.828, 10.128, 31.611], [2.423, 7.577, 31.567], [-3.658, 12.682, 31.554], [-2.059, 10.111, 31.594], [-0.458, 7.558, 31.594]]}}, {"contact_face": "(0001)", "contact_strains_percent": [-1.1, -4.8], "area_angstrom2": 103.6, "formula": "B105Ru93Si113", "electron_barrier_eV": 0.5, "hole_barrier_eV": 0.62, "interface_energy_J_per_m2": 1.16, "depth_of_the_deepest_atom_whose_bonding_differs_from_the_bulks_angstrom": 5.5, "k_mesh": [4, 2, 1], "largest_force_eV_per_angstrom": 0.076, "relaxation_settled": true, "thickest_mixed_layer_angstrom": 0.9, "contact_atoms": 198, "contact_atoms_over_3.6_angstrom_from_the_semiconductors": 138, "structure_from_the_learned_potential": {"lattice_angstrom": [[3.846, 7.693, 0.0], [-11.539, 3.846, 0.0], [-0.648, 0.079, 38.741]], "species": ["Ru", "Ru", "Ru", "Ru", "Ru", "Ru", "Ru", "Ru", "Ru", "Ru", "Ru", "Ru", "Ru", "Ru", "Ru", "B", "B", "B", "B", "B", "B", "B", "B", "B", "B", "B", "B", "B", "B", "B", "Ru", "Ru", "Ru", "Ru", "Ru", "Ru", "Ru", "Ru", "Ru", "Ru", "Ru", "Ru", "Ru", "Ru", "Ru", "Si", "Si", "Si", "Si", "Si", "Si", "Si", "Si", "Si", "Si", "Si", "Si", "Si", "Ru", "Ru", "Si", "Si", "Si", "Si", "Si", "Si", "Si", "Si", "Si", "Si", "Si", "Si", "Si", "Si", "Si", "Si", "Si", "Si", "Si", "Si", "Si", "Si", "Si", "Si", "Si", "Si", "Si", "Si", "Si", "Si", "Si", "Si", "Si", "Si", "Si", "Si", "Si", "Si", "Si", "Si", "Si", "Si", "Si", "Si", "Si", "Si", "Si", "Si", "Si", "Si", "Si", "Si", "Si", "Si", "Si", "Si", "Si", "Si", "Si", "Si", "Si", "Si", "Si", "Si", "Si", "Si", "Si", "Si", "Si", "Si", "Si", "Si", "Si", "Si", "Si", "Si", "Si", "Si", "Si", "Si", "Si", "Si", "Si", "Si", "Si", "Si", "Ru", "Si", "Si", "Si", "Si", "Si", "Si", "Si", "Si", "Si", "Si", "Si", "Si", "Si", "Si", "Ru", "Ru", "Ru", "Ru", "Ru", "Ru", "Ru", "Ru", "Ru", "Ru", "Ru", "Ru", "Ru", "Ru", "Ru", "B", "B", "B", "B", "B", "B", "B", "B", "B", "B", "B", "B", "B", "B", "B", "Ru", "Ru", "Ru", "Ru", "Ru", "Ru", "Ru", "Ru", "Ru", "Ru", "Ru", "Ru", "Ru", "Ru", "Ru", "B", "B", "B", "B", "B", "B", "B", "B", "B", "B", "B", "B", "B", "B", "B", "B", "B", "B", "B", "B", "B", "B", "B", "B", "B", "B", "B", "B", "B", "B", "Ru", "Ru", "Ru", "Ru", "Ru", "Ru", "Ru", "Ru", "Ru", "Ru", "Ru", "Ru", "Ru", "Ru", "Ru", "B", "B", "B", "B", "B", "B", "B", "B", "B", "B", "B", "B", "B", "B", "B", "Ru", "Ru", "Ru", "Ru", "Ru", "Ru", "Ru", "Ru", "Ru", "Ru", "Ru", "Ru", "Ru", "Ru", "Ru", "B", "B", "B", "B", "B", "B", "B", "B", "B", "B", "B", "B", "B", "B", "B", "B", "B", "B", "B", "B", "B", "B", "B", "B", "B", "B", "B", "B", "B", "B"], "cartesian_positions_angstrom": [[4.024, 7.471, -14.27], [2.743, 4.897, -14.283], [-1.618, 6.967, -14.267], [-0.086, 4.653, -14.271], [-2.908, 4.41, -14.27], [1.197, 7.217, -14.289], [-8.532, 3.889, -14.236], [-1.371, 2.09, -14.273], [-5.716, 4.151, -14.247], [-4.186, 1.843, -14.266], [1.463, 2.339, -14.245], [-5.976, 9.011, -14.244], [-7.253, 6.444, -14.23], [-4.439, 6.709, -14.236], [-3.151, 9.276, -14.23], [-1.481, 3.739, -12.788], [1.39, 3.954, -12.787], [0.104, 1.391, -12.775], [2.664, 6.522, -12.822], [-2.758, 1.136, -12.781], [-6.05, 10.665, -12.754], [-0.162, 6.304, -12.782], [-4.518, 8.317, -12.75], [-4.256, 3.477, -12.745], [-7.337, 8.027, -12.733], [-8.582, 5.516, -12.698], [-1.664, 8.579, -12.746], [-2.971, 6.047, -12.736], [-7.045, 3.253, -12.712], [-5.822, 5.774, -12.68], [-0.092, 4.655, -11.433], [2.722, 4.905, -11.477], [-1.388, 2.086, -11.442], [-2.918, 4.426, -11.414], [3.98, 7.449, -11.425], [-5.997, 9.027, -11.391], [-4.194, 1.844, -11.399], [1.452, 2.323, -11.347], [-8.552, 3.891, -11.347], [1.214, 7.191, -11.459], [-1.603, 6.968, -11.365], [-5.679, 4.165, -11.349], [-3.141, 9.273, -11.362], [-4.442, 6.723, -11.332], [-7.266, 6.442, -11.231], [1.397, 4.035, -9.649], [-1.471, 3.714, -9.676], [-2.763, 1.089, -9.672], [0.02, 1.317, -9.657], [-4.584, 8.398, -9.58], [-7.414, 8.296, -9.522], [-7.083, 3.188, -9.608], [-0.033, 6.288, -9.583], [-2.993, 6.014, -9.43], [-6.335, 10.558, -9.518], [-8.719, 5.444, -9.468], [-1.625, 8.662, -9.563], [-5.608, 5.694, -9.319], [2.435, 6.252, -9.113], [-3.924, 3.9, -8.787], [-1.979, 7.43, -7.613], [-6.004, 3.81, -7.672], [-9.53, 4.051, -7.584], [-5.734, 7.512, -7.641], [-9.516, 8.211, -7.429], [2.474, 8.827, -7.824], [-1.82, 3.439, -7.395], [1.922, 6.78, -6.872], [0.155, 0.05, -6.077], [0.078, 3.894, -6.113], [-7.7, 3.849, -6.104], [-7.601, 7.683, -6.153], [-0.112, 7.649, -6.104], [-3.862, 3.84, -6.257], [-3.862, 7.678, -6.159], [0.0, 1.923, -4.76], [0.0, 5.77, -4.76], [-7.693, 5.77, -4.76], [-7.693, 9.616, -4.76], [-3.846, 1.923, -4.76], [-3.846, 5.77, -4.76], [-3.846, 9.616, -4.76], [-5.77, 9.616, -3.4], [-9.616, 5.77, -3.4], [-5.77, 1.923, -3.4], [-5.77, 5.77, -3.4], [1.923, 5.77, -3.4], [-1.923, 1.923, -3.4], [-1.923, 5.77, -3.4], [-9.616, 3.846, -2.04], [-9.616, 7.693, -2.04], [-5.77, 3.846, -2.04], [-5.77, 7.693, -2.04], [1.923, 7.693, -2.04], [-1.923, 3.846, -2.04], [-1.923, 7.693, -2.04], [-3.846, 7.693, -0.68], [-7.693, 3.846, -0.68], [0.0, 7.693, -0.68], [-3.846, 3.846, -0.68], [-7.693, 7.693, -0.68], [0.0, 0.0, -0.68], [0.0, 3.846, -0.68], [-3.846, 9.616, 0.68], [-7.693, 5.77, 0.68], [-3.846, 1.923, 0.68], [-3.846, 5.77, 0.68], [-7.693, 9.616, 0.68], [0.0, 1.923, 0.68], [0.0, 5.77, 0.68], [-1.923, 5.77, 2.04], [-5.77, 1.923, 2.04], [1.923, 5.77, 2.04], [-1.923, 1.923, 2.04], [-5.77, 5.77, 2.04], [-5.77, 9.616, 2.04], [-9.616, 5.77, 2.04], [-1.923, 7.693, 3.4], [-5.77, 3.846, 3.4], [1.923, 7.693, 3.4], [-1.923, 3.846, 3.4], [-5.77, 7.693, 3.4], [-9.616, 3.846, 3.4], [-9.616, 7.693, 3.4], [0.0, 3.846, 4.76], [0.0, 7.693, 4.76], [-7.693, 7.693, 4.76], [0.0, 0.0, 4.76], [-3.846, 3.846, 4.76], [-3.846, 7.693, 4.76], [-7.693, 3.846, 4.76], [-0.091, 5.785, 6.159], [-3.845, 1.927, 6.214], [-7.658, 9.623, 6.17], [-0.139, 1.915, 6.082], [-3.841, 5.781, 6.183], [-3.832, 9.602, 6.18], [-7.61, 5.769, 5.999], [-9.614, 5.525, 7.088], [-9.416, 7.607, 7.979], [1.893, 6.012, 7.427], [-5.728, 8.832, 7.419], [-5.826, 6.347, 7.414], [-1.964, 5.632, 7.694], [-1.944, 9.812, 7.657], [-1.952, 1.897, 7.776], [-9.402, 5.325, 9.382], [-2.057, 3.801, 9.473], [-7.854, 3.483, 9.682], [-0.378, 1.456, 9.691], [-6.66, 10.87, 9.697], [-2.354, 8.668, 9.686], [-8.003, 8.015, 9.79], [-4.983, 3.483, 9.604], [-6.665, 5.764, 9.62], [-5.152, 8.506, 9.684], [0.521, 8.908, 9.705], [-0.842, 6.45, 9.681], [-3.633, 6.25, 9.638], [2.09, 6.565, 9.735], [0.741, 3.878, 9.808], [-0.748, 4.725, 11.459], [-3.542, 4.48, 11.39], [-6.619, 9.104, 11.503], [-3.806, 9.387, 11.485], [-0.974, 9.617, 11.484], [-9.442, 8.821, 11.545], [-1.995, 2.177, 11.506], [-5.1, 6.803, 11.47], [0.575, 7.292, 11.499], [-8.172, 11.398, 11.564], [-7.926, 6.479, 11.577], [-6.357, 4.227, 11.488], [-2.266, 7.056, 11.498], [-10.72, 6.229, 11.626], [-9.206, 3.976, 11.656], [-2.115, 3.809, 12.84], [-7.963, 8.129, 12.9], [-5.153, 8.409, 12.865], [0.71, 4.047, 12.902], [0.506, 8.94, 12.872], [-3.642, 6.089, 12.836], [-0.81, 6.343, 12.874], [-6.699, 10.702, 12.934], [-4.882, 3.55, 12.852], [-6.422, 5.851, 12.881], [-7.711, 3.291, 12.908], [-2.339, 8.686, 12.876], [-0.578, 1.493, 12.923], [2.016, 6.603, 12.922], [-9.257, 5.586, 12.984], [-3.549, 4.477, 14.354], [-0.736, 4.731, 14.372], [0.552, 7.293, 14.373], [-9.448, 8.824, 14.397], [-0.977, 9.606, 14.365], [-8.17, 11.392, 14.407], [-6.358, 4.218, 14.375], [-2.269, 7.038, 14.362], [-3.798, 9.348, 14.379], [-5.083, 6.781, 14.375], [-6.623, 9.081, 14.398], [-2.016, 2.173, 14.394], [-7.901, 6.52, 14.413], [-10.738, 6.268, 14.426], [-9.187, 3.953, 14.438], [-3.618, 6.102, 15.78], [-2.333, 8.664, 15.784], [-5.153, 8.406, 15.796], [-7.982, 8.147, 15.81], [-4.9, 3.534, 15.783], [-7.715, 3.278, 15.81], [-6.7, 10.711, 15.819], [2.015, 6.607, 15.8], [-0.804, 6.359, 15.783], [-6.434, 5.839, 15.801], [-9.264, 5.584, 15.83], [-0.55, 1.482, 15.812], [0.479, 8.92, 15.788], [0.733, 4.051, 15.805], [-2.087, 3.798, 15.787], [-5.099, 6.776, 16.575], [-3.816, 9.339, 16.579], [-6.638, 9.079, 16.591], [-9.462, 8.824, 16.591], [-6.379, 4.21, 16.58], [-9.202, 3.951, 16.612], [-8.182, 11.389, 16.596], [0.536, 7.289, 16.572], [-2.283, 7.034, 16.566], [-7.919, 6.516, 16.6], [-10.746, 6.263, 16.604], [-2.03, 2.164, 16.582], [-1.0, 9.598, 16.568], [-0.747, 4.728, 16.572], [-3.566, 4.472, 16.56], [-3.639, 6.095, 17.998], [-2.356, 8.659, 18.002], [-5.174, 8.4, 18.011], [-7.996, 8.144, 18.018], [-4.92, 3.531, 18.001], [-7.737, 3.271, 18.021], [-6.716, 10.706, 18.022], [1.999, 6.606, 18.008], [-0.822, 6.352, 17.997], [-6.455, 5.836, 18.015], [-9.279, 5.581, 18.029], [-0.566, 1.479, 18.016], [0.46, 8.916, 18.0], [0.717, 4.045, 18.013], [-2.104, 3.79, 17.999], [-5.098, 6.78, 19.438], [-3.816, 9.343, 19.44], [-6.632, 9.083, 19.444], [-9.456, 8.827, 19.438], [-6.379, 4.216, 19.441], [-9.197, 3.956, 19.45], [-8.175, 11.394, 19.439], [0.539, 7.294, 19.427], [-2.281, 7.039, 19.428], [-7.914, 6.519, 19.447], [-10.74, 6.266, 19.444], [-2.026, 2.167, 19.43], [-1.0, 9.603, 19.429], [-0.743, 4.73, 19.429], [-3.564, 4.476, 19.428], [-3.641, 6.1, 20.862], [-2.358, 8.664, 20.866], [-5.175, 8.405, 20.875], [-7.993, 8.144, 20.872], [-4.923, 3.536, 20.863], [-7.74, 3.276, 20.88], [-6.712, 10.71, 20.873], [2.005, 6.608, 20.856], [-0.82, 6.354, 20.855], [-6.458, 5.841, 20.878], [-9.277, 5.582, 20.881], [-0.56, 1.481, 20.864], [0.462, 8.92, 20.855], [0.721, 4.042, 20.864], [-2.103, 3.791, 20.856], [-5.103, 6.785, 22.302], [-3.821, 9.348, 22.307], [-6.637, 9.087, 22.3], [-9.459, 8.826, 22.279], [-6.385, 4.22, 22.302], [-9.202, 3.958, 22.306], [-8.176, 11.394, 22.284], [0.539, 7.294, 22.271], [-2.284, 7.041, 22.282], [-7.921, 6.521, 22.311], [-10.742, 6.262, 22.298], [-2.026, 2.166, 22.278], [-1.002, 9.606, 22.284], [-0.745, 4.727, 22.279], [-3.566, 4.479, 22.283], [-3.625, 6.111, 23.074], [-2.342, 8.674, 23.079], [-5.156, 8.415, 23.095], [-7.973, 8.152, 23.082], [-4.904, 3.546, 23.071], [-7.72, 3.284, 23.096], [-6.692, 10.717, 23.084], [2.021, 6.61, 23.055], [-0.804, 6.358, 23.061], [-6.437, 5.852, 23.094], [-9.26, 5.588, 23.094], [-0.548, 1.488, 23.073], [0.479, 8.928, 23.062], [0.734, 4.046, 23.07], [-2.088, 3.796, 23.066]]}, "structure_relaxed_in_r2scan": {"lattice_angstrom": [[3.846, 7.693, 0.0], [-11.539, 3.846, 0.0], [-0.635, 0.129, 38.746]], "species": ["Ru", "Ru", "Ru", "Ru", "Ru", "Ru", "Ru", "Ru", "Ru", "Ru", "Ru", "Ru", "Ru", "Ru", "Ru", "B", "B", "B", "B", "B", "B", "B", "B", "B", "B", "B", "B", "B", "B", "B", "Ru", "Ru", "Ru", "Ru", "Ru", "Ru", "Ru", "Ru", "Ru", "Ru", "Ru", "Ru", "Ru", "Ru", "Ru", "Si", "Si", "Si", "Si", "Si", "Si", "Si", "Si", "Si", "Si", "Si", "Si", "Si", "Ru", "Ru", "Si", "Si", "Si", "Si", "Si", "Si", "Si", "Si", "Si", "Si", "Si", "Si", "Si", "Si", "Si", "Si", "Si", "Si", "Si", "Si", "Si", "Si", "Si", "Si", "Si", "Si", "Si", "Si", "Si", "Si", "Si", "Si", "Si", "Si", "Si", "Si", "Si", "Si", "Si", "Si", "Si", "Si", "Si", "Si", "Si", "Si", "Si", "Si", "Si", "Si", "Si", "Si", "Si", "Si", "Si", "Si", "Si", "Si", "Si", "Si", "Si", "Si", "Si", "Si", "Si", "Si", "Si", "Si", "Si", "Si", "Si", "Si", "Si", "Si", "Si", "Si", "Si", "Si", "Si", "Si", "Si", "Si", "Si", "Si", "Si", "Si", "Ru", "Si", "Si", "Si", "Si", "Si", "Si", "Si", "Si", "Si", "Si", "Si", "Si", "Si", "Si", "Ru", "Ru", "Ru", "Ru", "Ru", "Ru", "Ru", "Ru", "Ru", "Ru", "Ru", "Ru", "Ru", "Ru", "Ru", "B", "B", "B", "B", "B", "B", "B", "B", "B", "B", "B", "B", "B", "B", "B", "Ru", "Ru", "Ru", "Ru", "Ru", "Ru", "Ru", "Ru", "Ru", "Ru", "Ru", "Ru", "Ru", "Ru", "Ru", "B", "B", "B", "B", "B", "B", "B", "B", "B", "B", "B", "B", "B", "B", "B", "B", "B", "B", "B", "B", "B", "B", "B", "B", "B", "B", "B", "B", "B", "B", "Ru", "Ru", "Ru", "Ru", "Ru", "Ru", "Ru", "Ru", "Ru", "Ru", "Ru", "Ru", "Ru", "Ru", "Ru", "B", "B", "B", "B", "B", "B", "B", "B", "B", "B", "B", "B", "B", "B", "B", "Ru", "Ru", "Ru", "Ru", "Ru", "Ru", "Ru", "Ru", "Ru", "Ru", "Ru", "Ru", "Ru", "Ru", "Ru", "B", "B", "B", "B", "B", "B", "B", "B", "B", "B", "B", "B", "B", "B", "B", "B", "B", "B", "B", "B", "B", "B", "B", "B", "B", "B", "B", "B", "B", "B"], "cartesian_positions_angstrom": [[3.979, 7.447, -14.275], [2.7, 4.875, -14.299], [-1.662, 6.936, -14.272], [-0.124, 4.632, -14.261], [-2.942, 4.387, -14.278], [1.156, 7.189, -14.28], [-8.57, 3.869, -14.234], [-1.41, 2.068, -14.275], [-5.75, 4.13, -14.244], [-4.225, 1.821, -14.275], [1.419, 2.313, -14.249], [-6.015, 8.993, -14.255], [-7.299, 6.416, -14.215], [-4.483, 6.684, -14.237], [-3.19, 9.258, -14.241], [-1.496, 3.723, -12.827], [1.337, 3.924, -12.826], [0.063, 1.371, -12.82], [2.628, 6.505, -12.852], [-2.794, 1.111, -12.821], [-6.084, 10.654, -12.813], [-0.203, 6.28, -12.81], [-4.541, 8.31, -12.807], [-4.271, 3.444, -12.809], [-7.375, 8.022, -12.803], [-8.632, 5.492, -12.74], [-1.712, 8.551, -12.813], [-3.013, 6.026, -12.806], [-7.085, 3.223, -12.761], [-5.856, 5.758, -12.725], [-0.134, 4.638, -11.388], [2.681, 4.881, -11.524], [-1.436, 2.065, -11.438], [-2.972, 4.407, -11.444], [3.929, 7.421, -11.438], [-6.035, 9.021, -11.418], [-4.245, 1.831, -11.436], [1.398, 2.283, -11.366], [-8.585, 3.868, -11.336], [1.177, 7.156, -11.434], [-1.662, 6.934, -11.393], [-5.673, 4.146, -11.359], [-3.183, 9.243, -11.377], [-4.496, 6.709, -11.34], [-7.303, 6.426, -11.231], [1.376, 3.946, -9.646], [-1.537, 3.693, -9.668], [-2.869, 1.127, -9.697], [-0.048, 1.262, -9.632], [-4.65, 8.381, -9.589], [-7.418, 8.286, -9.586], [-7.024, 3.163, -9.638], [-0.097, 6.321, -9.528], [-2.998, 6.097, -9.456], [-6.3, 10.602, -9.567], [-8.773, 5.447, -9.467], [-1.644, 8.579, -9.605], [-5.71, 5.713, -9.305], [2.397, 6.012, -9.079], [-3.924, 4.014, -8.845], [-1.861, 7.385, -7.618], [-6.029, 3.874, -7.689], [-9.597, 4.032, -7.581], [-5.7, 7.496, -7.606], [-9.564, 8.108, -7.396], [2.304, 8.85, -7.827], [-1.866, 3.44, -7.36], [1.975, 6.753, -6.902], [0.129, 0.028, -6.064], [0.042, 3.894, -6.1], [-7.731, 3.854, -6.118], [-7.612, 7.676, -6.158], [-0.041, 7.667, -6.09], [-3.911, 3.849, -6.254], [-3.784, 7.672, -6.162], [0.0, 1.923, -4.76], [0.0, 5.77, -4.76], [-7.693, 5.77, -4.76], [-7.693, 9.616, -4.76], [-3.846, 1.923, -4.76], [-3.846, 5.77, -4.76], [-3.846, 9.616, -4.76], [-5.77, 9.616, -3.4], [-9.616, 5.77, -3.4], [-5.77, 1.923, -3.4], [-5.77, 5.77, -3.4], [1.923, 5.77, -3.4], [-1.923, 1.923, -3.4], [-1.923, 5.77, -3.4], [-9.616, 3.846, -2.04], [-9.616, 7.693, -2.04], [-5.77, 3.846, -2.04], [-5.77, 7.693, -2.04], [1.923, 7.693, -2.04], [-1.923, 3.846, -2.04], [-1.923, 7.693, -2.04], [-3.846, 7.693, -0.68], [-7.693, 3.846, -0.68], [0.0, 7.693, -0.68], [-3.846, 3.846, -0.68], [-7.693, 7.693, -0.68], [0.0, 0.0, -0.68], [0.0, 3.846, -0.68], [-3.846, 9.616, 0.68], [-7.693, 5.77, 0.68], [-3.846, 1.923, 0.68], [-3.846, 5.77, 0.68], [-7.693, 9.616, 0.68], [0.0, 1.923, 0.68], [0.0, 5.77, 0.68], [-1.923, 5.77, 2.04], [-5.77, 1.923, 2.04], [1.923, 5.77, 2.04], [-1.923, 1.923, 2.04], [-5.77, 5.77, 2.04], [-5.77, 9.616, 2.04], [-9.616, 5.77, 2.04], [-1.923, 7.693, 3.4], [-5.77, 3.846, 3.4], [1.923, 7.693, 3.4], [-1.923, 3.846, 3.4], [-5.77, 7.693, 3.4], [-9.616, 3.846, 3.4], [-9.616, 7.693, 3.4], [0.0, 3.846, 4.76], [0.0, 7.693, 4.76], [-7.693, 7.693, 4.76], [0.0, 0.0, 4.76], [-3.846, 3.846, 4.76], [-3.846, 7.693, 4.76], [-7.693, 3.846, 4.76], [-0.085, 5.779, 6.158], [-3.802, 1.915, 6.201], [-7.62, 9.617, 6.172], [-0.126, 1.914, 6.074], [-3.809, 5.758, 6.171], [-3.807, 9.605, 6.193], [-7.598, 5.764, 6.01], [-9.607, 5.524, 7.089], [-9.419, 7.598, 8.004], [1.921, 5.981, 7.412], [-5.7, 8.766, 7.389], [-5.778, 6.32, 7.392], [-1.951, 5.635, 7.696], [-1.891, 9.772, 7.647], [-1.922, 1.953, 7.734], [-9.484, 5.396, 9.411], [-2.06, 3.808, 9.448], [-7.908, 3.598, 9.702], [-0.478, 1.566, 9.71], [-6.693, 10.942, 9.725], [-2.386, 8.71, 9.708], [-7.978, 8.043, 9.798], [-5.003, 3.468, 9.619], [-6.541, 5.898, 9.679], [-5.315, 8.643, 9.7], [0.559, 9.058, 9.725], [-0.893, 6.464, 9.702], [-3.68, 6.284, 9.642], [2.078, 6.603, 9.74], [0.735, 3.918, 9.838], [-0.788, 4.767, 11.461], [-3.576, 4.515, 11.391], [-6.67, 9.157, 11.568], [-3.864, 9.427, 11.473], [-1.026, 9.659, 11.508], [-9.456, 8.85, 11.55], [-2.034, 2.229, 11.543], [-5.145, 6.852, 11.487], [0.549, 7.338, 11.478], [-8.205, 11.456, 11.559], [-7.973, 6.494, 11.586], [-6.39, 4.274, 11.483], [-2.309, 7.1, 11.51], [-10.758, 6.269, 11.656], [-9.254, 4.037, 11.679], [-2.136, 3.855, 12.899], [-7.994, 8.166, 12.962], [-5.191, 8.462, 12.923], [0.685, 4.098, 12.954], [0.462, 8.969, 12.929], [-3.677, 6.134, 12.879], [-0.824, 6.396, 12.906], [-6.746, 10.755, 12.994], [-4.915, 3.594, 12.9], [-6.452, 5.894, 12.932], [-7.743, 3.327, 12.951], [-2.381, 8.724, 12.925], [-0.615, 1.536, 12.988], [1.98, 6.645, 12.952], [-9.296, 5.643, 13.043], [-3.584, 4.52, 14.347], [-0.769, 4.774, 14.374], [0.515, 7.33, 14.372], [-9.484, 8.866, 14.403], [-1.012, 9.642, 14.373], [-8.211, 11.431, 14.409], [-6.389, 4.258, 14.372], [-2.302, 7.077, 14.366], [-3.835, 9.389, 14.374], [-5.113, 6.828, 14.376], [-6.661, 9.126, 14.413], [-2.054, 2.215, 14.404], [-7.93, 6.56, 14.417], [-10.775, 6.308, 14.438], [-9.223, 3.992, 14.446], [-3.648, 6.143, 15.801], [-2.365, 8.702, 15.802], [-5.186, 8.449, 15.82], [-8.011, 8.189, 15.834], [-4.928, 3.574, 15.804], [-7.745, 3.319, 15.827], [-6.733, 10.753, 15.842], [1.982, 6.647, 15.824], [-0.836, 6.398, 15.805], [-6.461, 5.88, 15.821], [-9.294, 5.624, 15.844], [-0.583, 1.521, 15.836], [0.449, 8.959, 15.812], [0.702, 4.09, 15.828], [-2.117, 3.838, 15.812], [-5.124, 6.816, 16.577], [-3.843, 9.379, 16.575], [-6.668, 9.121, 16.599], [-9.492, 8.865, 16.593], [-6.404, 4.25, 16.576], [-9.23, 3.99, 16.616], [-8.214, 11.429, 16.598], [0.506, 7.328, 16.574], [-2.311, 7.073, 16.57], [-7.944, 6.556, 16.599], [-10.776, 6.303, 16.61], [-2.06, 2.204, 16.591], [-1.028, 9.637, 16.572], [-0.776, 4.768, 16.575], [-3.593, 4.512, 16.56], [-3.661, 6.135, 18.007], [-2.379, 8.698, 18.006], [-5.196, 8.441, 18.017], [-8.019, 8.183, 18.027], [-4.942, 3.57, 18.008], [-7.757, 3.311, 18.022], [-6.74, 10.747, 18.031], [1.973, 6.644, 18.02], [-0.846, 6.39, 18.008], [-6.476, 5.876, 18.02], [-9.3, 5.62, 18.033], [-0.589, 1.516, 18.026], [0.437, 8.955, 18.011], [0.694, 4.084, 18.022], [-2.127, 3.829, 18.011], [-5.127, 6.815, 19.439], [-3.846, 9.378, 19.441], [-6.662, 9.118, 19.446], [-9.486, 8.859, 19.444], [-6.408, 4.251, 19.442], [-9.226, 3.988, 19.449], [-8.207, 11.426, 19.445], [0.507, 7.325, 19.434], [-2.31, 7.072, 19.432], [-7.944, 6.553, 19.449], [-10.768, 6.296, 19.446], [-2.055, 2.199, 19.436], [-1.029, 9.635, 19.433], [-0.772, 4.761, 19.437], [-3.592, 4.508, 19.433], [-3.663, 6.135, 20.856], [-2.38, 8.696, 20.856], [-5.195, 8.439, 20.867], [-8.013, 8.178, 20.868], [-4.944, 3.57, 20.858], [-7.759, 3.312, 20.87], [-6.732, 10.744, 20.87], [1.981, 6.641, 20.858], [-0.843, 6.386, 20.855], [-6.48, 5.876, 20.87], [-9.298, 5.614, 20.875], [-0.583, 1.514, 20.862], [0.44, 8.953, 20.854], [0.698, 4.074, 20.86], [-2.124, 3.823, 20.855], [-5.13, 6.815, 22.306], [-3.843, 9.379, 22.306], [-6.66, 9.116, 22.3], [-9.484, 8.853, 22.275], [-6.409, 4.252, 22.304], [-9.224, 3.989, 22.309], [-8.202, 11.424, 22.288], [0.512, 7.323, 22.282], [-2.309, 7.069, 22.287], [-7.945, 6.549, 22.318], [-10.767, 6.292, 22.301], [-2.052, 2.196, 22.285], [-1.027, 9.634, 22.285], [-0.768, 4.757, 22.292], [-3.589, 4.509, 22.282], [-3.653, 6.139, 23.052], [-2.366, 8.701, 23.056], [-5.179, 8.443, 23.072], [-7.999, 8.179, 23.065], [-4.928, 3.574, 23.054], [-7.742, 3.316, 23.074], [-6.718, 10.747, 23.068], [1.993, 6.637, 23.046], [-0.829, 6.386, 23.05], [-6.464, 5.879, 23.074], [-9.286, 5.617, 23.077], [-0.573, 1.516, 23.058], [0.453, 8.954, 23.05], [0.709, 4.074, 23.054], [-2.111, 3.825, 23.052]]}}], "notes_on_the_results": {"notes": ["the search could add or remove atoms at the chemical potentials given, as if from a reservoir, and the interface energy includes what that gained; had the two crystals been their only source, with pure elements left over, the same cells would give 1.70 J/m², or less if those elements reacted in turn"]}, "run_times": ["structure search with the learned potential PET-MAD, 3 runs (295 to 343 atoms): 1,234 to 2,543 s each on 16 vCPUs (AMD EPYC, Intel Xeon).", "r²SCAN relaxation in our DFT code (343 atoms): 368 s on 60 vCPUs (Intel Xeon).", "r²SCAN single point in our DFT code (343 atoms): 1,415 s on 60 vCPUs (AMD EPYC).", "r²SCAN relaxation in our DFT code (311 atoms): 733 s on 16 vCPUs (AMD EPYC).", "r²SCAN single point in our DFT code (311 atoms): 152 s on 60 vCPUs (AMD EPYC)."]}